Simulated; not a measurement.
{"formula": "CoNiCuGa", "space_group": "F-43m", "property": "magnetocrystalline anisotropy and orbital moments", "method": {"name": "r²SCAN with spin–orbit coupling, in the projected form, by second variation, summed by tetrahedra", "program": "dft", "known_error": "On 20 ferromagnetic metals in our tests, given their measured structures and orders, it had the measured easy direction for 16 and the anisotropy constant within a factor of two for 10, but another order can reverse its sign. r²SCAN has no unique form for spins that can tilt. On 60 random magnets with small cells, in the DFT code but with smearing, older PAW data and coarser k-meshes, the spin–orbit part in its multicollinear form, which we trust less, differed from the projected form's by a median of 21%, and had the other sign for 6. In the projected form, second variation came within 10% of self-consistent runs for 56 of the 58 of those that had both."}, "notes": ["In the calculated order, spins are opposed in half of the Co–Co pairs at 4.03 Å and in all at 5.70 Å. The real crystal's pattern can be another.", "The anisotropy is for 0 K, and includes the dipolar energy. We haven't tested the orbital moments against measurements.", "The remaining notes are on the crystal's structure and ground state.", "r²SCAN puts the magnetic metals Cr, Fe and Co too low in energy beside many of their compounds, so one that has been made can seem unstable, most of all where that element is among its competing phases.", "r²SCAN can give a metal moments that are too large, or that the real one lacks, and can choose the wrong order."], "structure": {"cell": {"a": 5.698}, "sites": [["Co", "4a", 0, 0, 0], ["Ni", "4b", 0.5, 0.5, 0.5], ["Cu", "4c", 0.25, 0.25, 0.25], ["Ga", "4d", 0.75, 0.75, 0.75]], "relaxed_in": "r²SCAN", "starting_structure": "a calculated one from the Alexandria database"}, "values": {"anisotropy_constant_MJ_per_m3": 0.093, "anisotropy_energy_meV_per_magnetic_atom": 0.027, "easy_axis": "[1 −1 1]", "direction_is_clear_of_the_k_point_error": true, "orbital_moments_μB": {"spins along [1 −1 1]": {"Co": 0.062, "Ni": -0.004, "Ga": -0.002}, "spins along [110]": {"Co": 0.06, "Ni": 0.005, "Ga": 0.001}}}, "ground_state": {"method": "r²SCAN", "program": "dft", "energy_above_hull_meV_per_atom": 86, "magnetic_order": "antiferromagnetic"}, "notes_on_the_results": {"notes": ["Spin–orbit coupling is added to the collinear state by second variation. In r²SCAN the spin moments within atomic spheres are Co ±1.54, Ni ±0.03 μB.", "The easy axis is [1 −1 1]. Spins at right angles to it, along [110], cost 0.0268 meV per magnetic atom more, so K = 0.093 MJ/m³, to within about 0.009 from the k-points and how they are summed. The order has less symmetry than the crystal, and this is for the domain whose spins are reversed by the shortest step along [101] and kept by that along [011].", "In meV per magnetic atom, the energy along [110] less that along [1 −1 1] is made of +0.0378 from spin–orbit coupling in second variation with smearing, +0.0014 from removing the smearing and −0.0125 from the dipolar fields between the atoms (without a sample's shape). Half the change in each element's spin–orbit energy is Co +0.0252, Ni +0.0272, Cu −0.0068, Ga −0.0062. That splits what two elements cause together equally between them, and would add up to the first part if second order were exact.", "Orbital moments are means over a site's atoms, projected on orthogonalised (Löwdin) atomic orbitals, in second variation, and positive where parallel to the atom's spin.", "The dipolar part is summed over the spin density of the run without spin–orbit coupling. It leaves out each atom's field on itself, taking an atom to be all the points that lie nearest to it.", "In its projected form, r²SCAN sees the spin density only along the direction that is being tested, so a tilt of the spins away from that direction has no exchange field.", "The finest k-mesh has 4,000 points. The directions' energies are summed on it by tetrahedra, which have no smearing but converge more slowly with the k-mesh. The density, the spin and orbital moments and the elements' shares have a Gaussian smearing of 0.1 eV. The PAW data and the cutoff, of 561 eV, are the defaults of the DFT code."]}, "run_times": {"this_property": ["r²SCAN single point (8 atoms, 500 k-points, spin-polarised): 23 s on 4 vCPUs (Intel Xeon).", "NumPy and SciPy, dipolar sum over the spin density: 3 s on 4 vCPUs (Intel Xeon).", "r²SCAN single point with force-theorem magnetic anisotropy, continued from the converged state (8 atoms, 500 k-points, 4,000-point k-mesh for the non-self-consistent bands, spin-polarised): 4.9 min on 4 vCPUs (Intel Xeon).", "Together these used 21 vCPU-minutes."]}}